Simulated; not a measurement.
{"material": "amorphous SiO₂/largely crystalline HfO₂ with an oxide layer of 75% Ba and 25% W", "family": "dipole layers between amorphous silica and largely crystalline hafnia", "design": {"dopant": "W", "codopant": "Ba", "share": 75}, "added_cations_1e14_per_cm2": {"Ba": 5.44, "W": 1.81}, "method": "Learned potentials made this structure. NEP89 quenched the two films, and PET-MAD relaxed them, and then, with every mass set to 25 u, melted the middle of the stack at 5000 K, held it at 3200 K for 4.5 ps, cooled it to 1400 K in 9 ps and then to 100 K, and relaxed it. r²SCAN at 500 eV (PAW, Γ point, dipole correction) then relaxed it for up to 12 steps, towards 0.12 eV/Å. Atoms tagged 0 stayed where the potentials put them, and those tagged 2 moved as one body. The undoped stacks' and crystalline oxides' values were calculated beforehand in the DFT code, with the same PAW files. A threshold shift is the vacuum step of a blank, which is the same stack with a layer of HfO₂, less this stack's.", "check_against_measurements": "This method missed its check: for six elements, differences between mean shifts were 0.32 V off, where 0.25 was allowed and predicting no change gives 0.44. That supports a large change's direction, and not its size. The other quantities are unchecked. No measured shift was compared for Ba. No measured shift was compared for W.", "limits": "There is no silicon channel, gate metal or fixed charge, and the layer was put at the interface by hand. The potentials have no explicit long-range electrostatics. PET-MAD's energies favour large dipoles more than r²SCAN's do, so it probably exaggerates differences between layers. The slab's free faces can set its gap. The melt's height is fixed by an assumed volume for each oxide, which the added thickness mostly repeats.", "note": "This is one small glass. Its step scatters from glass to glass by 0.6 to 1.2 V, depending on the layer, so only the mean of many is a prediction. A state's shares are as the DFT code divides it among the atoms, and another division would give other shares.", "zero_of_the_shifts": "The blank only adds HfO₂ to HfO₂, which should shift nothing, yet its vacuum step lies 0.26 ± 0.05 V from that of the stack with no layer, for an unknown cause. So the zero of these shifts is unsure by about that much, and those from the blank were mostly more negative than the measured ones.", "threshold_shift_of_all_cells_V": {"mean": -1.109, "standard_error": 0.077, "cells": 126, "mean_from_the_stack_with_no_layer": -0.844}, "r2SCAN": {"vacuum_step_hafnia_less_silica_eV": 0.121, "slab_gap_eV": 3.427, "highest_filled_state_shares": {"O": 0.95, "Si": 0.0, "Hf": 0.05, "W": 0.0, "Ba": 0.0}, "lowest_empty_state_shares": {"O": 0.4, "Si": 0.01, "Hf": 0.03, "W": 0.55, "Ba": 0.01}, "threshold_shift_V": -1.962, "largest_force_left_eV_per_angstrom": 0.1, "dopants": {"Ba": {"effective_coordination_number": 5.04, "oxygen_bond_angstrom": 2.669, "share_of_its_oxygens_on_Si": 0.5, "share_of_its_oxygens_on_Hf": 0.43}, "W": {"effective_coordination_number": 4.43, "oxygen_bond_angstrom": 1.83, "share_of_its_oxygens_on_Si": 0.3, "share_of_its_oxygens_on_Hf": 0.4}}, "Si_O_Si_bridges": 43, "oxygens_on_one_Si": 10, "O_O_bonds": 0}, "structure_from_the_learned_potentials": {"cell_angstrom": [10.5, 10.5, 30.0], "elements": "O Si O Si O O Si Si O Si O Si O O O O Si O O O O Si Si O O O Si O O O O O Si O O O O Si O O O O Si O O Si Si Si O O O Si O O Si O O O O O O Si Si O O O O O Si Si Si Si O Hf O O Hf O O O Hf Hf O O O Hf O Hf O Hf O O Hf O O O O Hf O O O O O Hf Hf O O Hf Hf O O Hf Hf O Hf O O Hf O O O O O O O O Hf O Hf O Hf O O O O O O Hf O O O Hf Hf Hf O O W O Ba O W Ba O O Ba O Ba Ba O O Ba O O O", "tags": "00111000011111000101011110011001010101110110101111110011011000000000001111222222211212111121222212111111212122222222212111122221112212121111211111111111111111111111", "positions_angstrom": [[10.264, 2.8, 5.436], [2.263, 7.018, 6.98], [4.722, 5.215, 12.868], [6.603, 1.387, 11.839], [7.903, 5.104, 14.955], [3.798, 2.827, 8.225], [10.419, 5.594, 7.476], [8.931, 3.667, 5.944], [3.517, 6.931, 5.977], [8.987, 6.003, 12.176], [4.24, 1.1, 9.993], [3.524, 2.551, 9.807], [10.351, 5.562, 12.92], [4.295, 8.913, 10.018], [2.628, 7.058, 8.56], [5.298, 7.05, 7.801], [6.586, 6.3, 8.393], [6.547, 2.77, 10.943], [7.691, 7.498, 8.458], [9.124, 6.674, 10.711], [1.378, 5.684, 6.797], [7.547, 3.962, 10.508], [3.977, 1.085, 13.565], [8.756, 2.997, 9.856], [0.662, 0.144, 11.047], [4.754, 1.205, 6.284], [3.985, 2.627, 6.621], [6.343, 0.018, 10.892], [3.741, 2.077, 14.834], [5.816, 10.239, 8.254], [1.142, 0.468, 6.066], [4.289, 9.711, 17.152], [9.658, 3.0, 8.506], [2.19, 4.818, 12.17], [2.437, 2.69, 6.072], [0.498, 1.956, 12.814], [10.167, 6.987, 8.252], [7.764, 6.694, 14.794], [4.051, 3.878, 10.565], [5.288, 1.564, 12.78], [7.506, 3.908, 5.158], [1.752, 8.386, 10.518], [5.168, 10.3, 9.776], [3.308, 9.922, 7.376], [8.187, 4.599, 11.894], [5.055, 7.336, 6.214], [0.69, 9.473, 9.948], [9.098, 7.518, 9.335], [6.835, 5.298, 9.771], [9.127, 2.801, 19.071], [9.629, 8.96, 9.881], [3.712, 5.053, 11.654], [1.452, 8.335, 6.472], [1.031, 9.946, 8.472], [3.137, 7.724, 9.949], [2.033, 2.28, 10.436], [5.306, 8.948, 5.99], [3.74, 6.544, 10.863], [8.23, 7.069, 13.159], [5.923, 6.235, 5.348], [10.247, 4.506, 8.658], [1.723, 9.815, 7.051], [6.281, 4.722, 5.919], [6.855, 5.044, 7.409], [4.933, 3.802, 5.991], [8.547, 2.899, 7.327], [9.44, 5.187, 6.254], [0.447, 2.175, 7.921], [0.943, 2.064, 6.351], [4.836, 10.209, 6.948], [1.498, 1.419, 11.728], [1.477, 5.68, 13.386], [4.273, 10.27, 14.504], [0.608, 9.401, 19.551], [0.489, 6.43, 24.778], [0.484, 8.872, 24.84], [9.238, 2.484, 24.417], [2.234, 6.479, 22.82], [3.984, 6.429, 24.777], [2.236, 1.231, 22.836], [2.235, 7.725, 24.409], [4.211, 4.051, 19.211], [1.248, 9.291, 17.505], [9.235, 9.204, 23.027], [5.089, 8.118, 19.548], [5.738, 2.484, 24.418], [9.683, 8.101, 18.249], [5.832, 1.459, 20.721], [9.583, 0.149, 19.04], [2.022, 6.591, 20.612], [5.732, 6.483, 22.819], [3.882, 5.572, 20.836], [0.488, 5.066, 23.302], [2.236, 3.949, 23.02], [7.486, 8.872, 24.842], [0.486, 3.628, 24.836], [7.512, 0.148, 21.184], [9.235, 7.727, 24.41], [5.884, 2.916, 19.03], [5.934, 5.389, 19.148], [7.585, 7.758, 20.397], [3.978, 0.109, 21.174], [0.524, 3.83, 17.283], [9.146, 6.642, 20.722], [3.986, 10.318, 23.318], [0.473, 0.053, 21.237], [9.238, 6.479, 22.823], [0.303, 4.036, 19.388], [7.487, 10.32, 23.32], [5.737, 3.954, 23.023], [7.487, 1.186, 24.795], [2.236, 2.481, 24.418], [0.486, 10.318, 23.318], [9.24, 3.95, 23.018], [7.489, 5.066, 23.299], [0.489, 1.184, 24.794], [3.984, 8.87, 24.838], [9.202, 1.33, 20.662], [3.987, 1.184, 24.793], [2.151, 0.429, 19.243], [2.48, 8.361, 19.864], [7.52, 2.648, 21.034], [0.409, 2.569, 20.867], [5.737, 9.208, 23.03], [7.489, 3.628, 24.832], [5.736, 1.235, 22.836], [5.735, 7.726, 24.409], [3.676, 4.734, 17.303], [1.81, 5.2, 16.797], [1.545, 5.802, 18.829], [3.986, 5.065, 23.301], [2.235, 9.204, 23.027], [7.488, 5.297, 21.228], [9.237, 1.23, 22.837], [0.252, 7.816, 20.776], [7.484, 6.431, 24.773], [4.127, 2.695, 20.872], [2.291, 1.729, 20.78], [0.472, 5.261, 21.162], [3.72, 1.874, 17.355], [3.985, 3.627, 24.834], [7.53, 4.003, 19.587], [3.936, 9.706, 19.292], [5.859, 6.706, 20.63], [10.174, 9.834, 15.561], [2.262, 3.284, 19.352], [4.562, 0.773, 16.261], [1.056, 7.015, 16.186], [5.336, 4.396, 15.209], [9.129, 5.35, 19.202], [10.434, 8.336, 16.605], [7.289, 9.254, 18.238], [2.806, 0.779, 12.503], [5.601, 0.321, 19.142], [9.338, 3.214, 14.101], [2.0, 7.167, 13.464], [9.479, 9.742, 13.043], [1.042, 1.319, 17.033], [8.862, 7.56, 15.69], [1.618, 4.82, 14.78], [4.422, 7.881, 13.377], [6.262, 7.18, 15.009], [6.25, 1.187, 16.265], [7.912, 1.193, 12.717]]}, "structure_after_r2SCAN": {"cell_angstrom": [10.5, 10.5, 30.0], "elements": "O Si O Si O O Si Si O Si O Si O O O O Si O O O O Si Si O O O Si O O O O O Si O O O O Si O O O O Si O O Si Si Si O O O Si O O Si O O O O O O Si Si O O O O O Si Si Si Si O Hf O O Hf O O O Hf Hf O O O Hf O Hf O Hf O O Hf O O O O Hf O O O O O Hf Hf O O Hf Hf O O Hf Hf O Hf O O Hf O O O O O O O O Hf O Hf O Hf O O O O O O Hf O O O Hf Hf Hf O O W O Ba O W Ba O O Ba O Ba Ba O O Ba O O O", "tags": "00111000011111000101011110011001010101110110101111110011011000000000001111222222211212111121222212111111212122222222212111122221112212121111211111111111111111111111", "positions_angstrom": [[10.264, 2.8, 5.436], [2.263, 7.018, 6.98], [4.43, 5.186, 12.905], [6.437, 1.489, 11.784], [7.662, 5.15, 14.846], [3.798, 2.827, 8.225], [10.419, 5.594, 7.476], [8.931, 3.667, 5.944], [3.517, 6.931, 5.977], [8.743, 6.012, 12.116], [4.139, 1.073, 9.944], [3.436, 2.54, 9.789], [10.105, 5.686, 12.895], [4.28, 8.904, 9.994], [2.628, 7.058, 8.56], [5.298, 7.05, 7.801], [6.586, 6.3, 8.393], [6.424, 2.767, 10.754], [7.691, 7.498, 8.458], [9.022, 6.649, 10.658], [1.378, 5.684, 6.797], [7.477, 3.941, 10.444], [3.818, 1.14, 13.419], [8.724, 2.998, 9.833], [0.506, 0.176, 11.003], [4.754, 1.205, 6.284], [3.985, 2.627, 6.621], [6.253, 0.054, 10.908], [3.466, 2.102, 14.677], [5.816, 10.239, 8.254], [1.142, 0.468, 6.066], [3.772, 9.743, 16.881], [9.658, 3.0, 8.506], [1.93, 4.898, 11.992], [2.437, 2.69, 6.072], [0.34, 2.072, 12.701], [10.167, 6.987, 8.252], [7.435, 6.72, 14.638], [3.905, 3.876, 10.566], [5.073, 1.733, 12.622], [7.506, 3.908, 5.158], [1.73, 8.429, 10.506], [5.116, 10.308, 9.763], [3.308, 9.922, 7.376], [8.051, 4.556, 11.847], [5.055, 7.336, 6.214], [0.645, 9.489, 9.944], [9.084, 7.512, 9.318], [6.777, 5.308, 9.748], [8.538, 2.914, 18.783], [9.597, 8.952, 9.856], [3.508, 5.059, 11.627], [1.452, 8.335, 6.472], [1.031, 9.946, 8.472], [3.103, 7.74, 9.948], [1.919, 2.267, 10.342], [5.306, 8.948, 5.99], [3.671, 6.55, 10.855], [7.823, 7.045, 12.974], [5.923, 6.235, 5.348], [10.247, 4.506, 8.658], [1.723, 9.815, 7.051], [6.281, 4.722, 5.919], [6.855, 5.044, 7.409], [4.933, 3.802, 5.991], [8.547, 2.899, 7.327], [9.44, 5.187, 6.254], [0.447, 2.175, 7.921], [0.943, 2.064, 6.351], [4.836, 10.209, 6.948], [1.334, 1.464, 11.658], [1.246, 5.731, 13.246], [4.224, 10.349, 14.32], [0.044, 9.52, 19.301], [-0.117, 6.549, 24.501], [-0.122, 8.99, 24.562], [8.632, 2.603, 24.14], [1.629, 6.598, 22.542], [3.378, 6.548, 24.499], [1.63, 1.35, 22.558], [1.629, 7.844, 24.131], [3.633, 4.178, 19.011], [0.845, 9.366, 17.295], [8.629, 9.323, 22.749], [4.514, 8.226, 19.294], [5.132, 2.602, 24.14], [9.203, 8.236, 17.935], [5.243, 1.568, 20.443], [9.038, 0.271, 18.757], [1.43, 6.713, 20.371], [5.126, 6.602, 22.542], [3.299, 5.687, 20.585], [-0.118, 5.185, 23.024], [1.63, 4.068, 22.743], [6.881, 8.991, 24.564], [-0.12, 3.747, 24.559], [6.921, 0.258, 20.878], [8.63, 7.846, 24.133], [5.299, 3.039, 18.78], [5.362, 5.514, 18.874], [7.015, 7.85, 20.104], [3.397, 0.223, 20.891], [-0.012, 3.932, 16.97], [8.567, 6.732, 20.456], [3.38, 10.437, 23.04], [-0.118, 0.176, 20.96], [8.633, 6.598, 22.545], [-0.287, 4.137, 19.104], [6.881, 10.438, 23.043], [5.132, 4.073, 22.745], [6.881, 1.305, 24.517], [1.63, 2.6, 24.14], [-0.12, 10.437, 23.041], [8.634, 4.068, 22.741], [6.883, 5.185, 23.022], [-0.117, 1.303, 24.517], [3.378, 8.989, 24.561], [8.613, 1.445, 20.379], [3.381, 1.303, 24.516], [1.586, 0.546, 18.987], [1.91, 8.482, 19.669], [6.938, 2.763, 20.762], [-0.183, 2.692, 20.582], [5.131, 9.327, 22.753], [6.884, 3.748, 24.555], [5.131, 1.354, 22.558], [5.129, 7.845, 24.131], [3.182, 4.828, 17.091], [1.334, 5.298, 16.6], [0.999, 5.902, 18.58], [3.38, 5.184, 23.024], [1.629, 9.323, 22.75], [6.903, 5.407, 20.949], [8.631, 1.349, 22.559], [-0.344, 7.926, 20.492], [6.878, 6.55, 24.495], [3.534, 2.814, 20.623], [1.704, 1.846, 20.516], [-0.129, 5.371, 20.876], [3.284, 1.936, 17.152], [3.379, 3.746, 24.556], [6.949, 4.112, 19.317], [3.358, 9.795, 19.028], [5.286, 6.817, 20.365], [9.878, 9.975, 15.285], [1.679, 3.366, 19.051], [4.218, 0.844, 16.135], [0.624, 7.102, 15.922], [5.045, 4.437, 15.234], [8.551, 5.464, 18.911], [10.046, 8.47, 16.346], [6.766, 9.364, 18.028], [2.632, 0.779, 12.398], [5.009, 0.435, 18.855], [9.271, 3.342, 14.178], [1.817, 7.196, 13.346], [9.099, 9.809, 12.876], [0.681, 1.433, 16.785], [8.49, 7.745, 15.369], [1.335, 4.82, 14.599], [4.184, 7.911, 13.343], [5.924, 7.123, 14.951], [5.913, 1.243, 16.238], [7.708, 1.365, 12.712]]}, "run_times": ["melt and quench of 2 cells with the learned potential PET-MAD, 64 runs (164 atoms): 1,806 to 5,911 s each on 4 vCPUs (AMD EPYC, Intel Xeon).", "r²SCAN relaxation, 127 runs (164 atoms): 127 to 850 s each on 16 vCPUs (AMD EPYC, Intel Xeon).", "HSE06 single point, 4 runs (164 atoms): 457 to 719 s each on 16 vCPUs (AMD EPYC)."]}